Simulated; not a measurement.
{"formula": "BaMgP2O7", "space_group": "P2_1/c", "property": "Bader charges", "method": {"name": "r²SCAN, with Bader's analysis of the density", "program": "our DFT code", "known_error": "In our tests on over 100 crystals, our DFT code's and VASP's mean charges of an element differed by 0.01 e in the median, and by about 0.3 e at most, in perchlorates, where our DFT code's match a calculation with all the electrons."}, "notes": ["A Bader charge is not an oxidation state: in a salt it's usually smaller, and in an alloy it also counts how the atoms share the space.", "Our own script averages the atoms' charges, and gives any maximum of the density on a bond between two like atoms of a non-metal or metalloid to those atoms.", "The remaining notes are on the crystal's structure and ground state.", "The gap in r²SCAN is typically 20 to 30% too narrow, by our tests."], "values": {"mean_charges_e": {"Ba": 1.7, "Mg": 1.78, "P": 3.88, "O": -1.6}, "mean_basin_volumes_Å3": {"Ba": 24.1, "Mg": 4.8, "P": 2.8, "O": 16.0}}, "structure": {"cell": {"a": 5.494, "b": 8.567, "c": 13.722, "beta": 112.14}, "sites": [["Ba", "4e", 0.0569, 0.3737, 0.2967], ["Mg", "4e", 0.3339, 0.1643, 0.1243], ["P", "4e", 0.3047, 0.6848, 0.5182], ["P", "4e", 0.3978, 0.5615, 0.1683], ["O", "4e", 0.0664, 0.655, 0.4189], ["O", "4e", 0.2543, 0.6423, 0.0554], ["O", "4e", 0.2934, 0.6353, 0.2471], ["O", "4e", 0.3094, 0.0978, 0.2917], ["O", "4e", 0.3266, 0.5774, 0.6095], ["O", "4e", 0.3244, 0.1084, 0.6531], ["O", "4e", 0.4385, 0.1888, 0.9997]], "relaxed_in": "r²SCAN", "starting_structure": "a measured one from the Crystallography Open Database"}, "ground_state": {"method": "r²SCAN", "program": "our DFT code", "energy_above_hull_meV_per_atom": 0, "magnetic_order": "none"}, "run_times": {"this_property": ["Our DFT code, r²SCAN single point with Bader charges (44 atoms, 60 k-points): 22 s on 16 vCPUs (AMD EPYC)."]}}